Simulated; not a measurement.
{"formula": "Nb2Co3Si", "space_group": "P6_3/mmc", "property": "relaxed structure and formation energy", "method": {"name": "r²SCAN", "program": "dft", "known_error": "On magnetic metals in our tests, it missed measured formation enthalpies by 0.08 eV per atom and volumes by 2% on average. Its competing phases and elements may have used one too. Put on one zero, their energies agreed within 0.13 meV per atom in nine of ten, but about one magnetic run in fifty ended in another state."}, "notes": ["A learned potential took the relaxation's first steps, and DFT finished it. No distortion of lower symmetry was looked for, except any that an order of spins or orbitals brings, so the crystal may be unstable against one.", "The hull is built from a list of measured and predicted phases of these elements, in the same method. Most of those were relaxed by a learned potential and then loosely by DFT, which in a few left the potential's cell as it was.", "In our tests the cohesive energies of 22 transition metals missed by 0.4 eV per atom on average, and a compound carries its elements' errors in proportion.", "The states at the Fermi level are averaged over about 0.1 eV.", "The formation energy is relative to bcc Nb, ferromagnetic fcc Co (lower in r²SCAN than its usual form) and diamond Si.", "Our list of phases has no other structure of this formula, so none was compared.", "r²SCAN puts the magnetic metals Cr, Fe and Co too low in energy beside many of their compounds, so one that has been made can seem unstable, most of all where that element is among its competing phases. In our tests, the formation energies of CoSb, Co₂P, Zr₂Co, HfCo₂, FeGe, FeSi and Cr₃Si lay about 0.1 to 0.2 eV per atom above measured ones, but those of Pt's alloys with Cr or Fe (CrPt₃, FePt, FePt₃ and Fe₃Pt) lay about as far below."], "caution": "Some of these results are doubtful; see the notes after them.", "values": {"formation_energy_eV_per_atom": -0.355, "energy_above_hull_meV_per_atom": 32, "cohesive_energy_eV_per_atom": 5.64, "band_gap_eV": 0.0, "states_at_fermi_level_per_eV_per_atom": 0.97, "unenhanced_sommerfeld_coefficient_mJ_per_K2_per_mol_of_atoms": 2.29, "density_g_per_cm3": 8.58, "volume_Å3_per_atom": 12.6, "magnetic_order": "antiferromagnetic", "kind_of_order_is_decided_in_this_method": false, "net_moment_μB_per_formula_unit": 0.0, "dimensions_of_bonding": 3, "is_polar": false, "nearest_neighbours_Å": {"Co–Si": 2.35, "Nb–Co": 2.7}, "neighbours": {"Nb": "9 Co (3 at 2.70 and 6 at 2.80 Å), 3 Si at 2.82 Å and 4 Nb (1 at 2.85 and 3 at 2.93 Å)", "Co": "2 Si at 2.35 Å, 4 Co (2 at 2.37 and 2 at 2.45 Å) and 6 Nb (2 at 2.70 and 4 at 2.80 Å) [icosahedron]", "Si": "6 Co at 2.35 Å and 6 Nb at 2.82 Å [icosahedron]"}, "shortest_distances_of_other_pairs_Å": {"Si–Si": 3.75}, "lowest_mixture_of_other_formulas": [{"formula": "NbCoSi", "space_group": "Pnma", "share_of_atoms": 0.5, "formation_energy_eV_per_atom": -0.69, "structure_is_from": "the Materials Project"}, {"formula": "NbCo", "space_group": "Pm-3m", "share_of_atoms": 0.333, "formation_energy_eV_per_atom": -0.127, "structure_is_from": "the Materials Project"}, {"formula": "Co", "share_of_atoms": 0.167}], "energy_above_that_mixture_meV_per_atom": 32}, "structure": {"cell": {"a": 4.823, "c": 7.507}, "sites": [["Nb", "4f", "1/3", "2/3", 0.0602], ["Co", "6h", 0.8305, 0.661, 0.25], ["Si", "2a", 0, 0, 0]], "relaxed_in": "r²SCAN", "before_relaxation": {"source": "a calculated one from the Materials Project", "space_group": "P6_3/mmc", "cell": {"a": 4.832, "c": 7.513}, "sites": [["Nb", "4f", "1/3", "2/3", 0.0602], ["Co", "6h", 0.8304, 0.6608, 0.25], ["Si", "2a", 0, 0, 0]]}}, "notes_on_the_results": {"notes": ["The relaxed crystal is itself among the listed phases, one from the Materials Project, and the Materials Project or the COD lists a sample in its space group.", "The magnetic order is undecided, since the lowest states are too close to rank with confidence. DFT often gives a metal weak moments that the real one lacks, so this one's may not be real."]}, "run_times": {"relaxation_and_ground_state": ["r²SCAN single point, 6 runs (12 atoms): from 9 s (384 k-points, light settings) to 89 s (384 k-points, spin-polarised, light settings) on 4 vCPUs (AMD EPYC), summing to 2.9 min.", "r²SCAN single point, 12 runs (spin-polarised): from 11 s (12 atoms, 700 k-points) to 1.7 min (12 atoms, 384 k-points, light settings) on 16 vCPUs (AMD EPYC), summing to 7.3 min.", "r²SCAN relaxation, 5 runs (spin-polarised): from 21 s (12 atoms, 320 k-points, 6 steps) to 2.0 min (24 atoms, 350 k-points, 4 steps) on 16 vCPUs (AMD EPYC), summing to 4.0 min.", "r²SCAN single point with band energies (24 atoms, 350 k-points, bands at 160 k-points, spin-polarised): 71 s on 16 vCPUs (AMD EPYC).", "Together these used 3.5 vCPU-hours."]}}